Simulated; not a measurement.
{"property": "hyperfine couplings of a paramagnetic defect, as ESR and ENDOR would see them", "host": "Hf₀.₅Zr₀.₅O₂ in hafnia's polar orthorhombic form, with Hf and Zr in alternate (001) planes", "formula": "HfZrO4", "defect": "Y on a site of Hf", "symbol": "Y_Hf", "charge": 1, "spin_S": "1", "method": "Every coupling is calculated by DFT, and not measured, in the plane-wave PAW program VASP 6.6.1 (a patched build), with the tensors as in Szász, Hornos, Marsman and Gali (Phys. Rev. B 88, 075202). Each is under its method's name: the screened hybrid HSE06; DD-PBE0, an unscreened hybrid with a share of 1/ε∞ = 0.205 of exact exchange (with ε∞ from r²SCAN in our DFT code); the meta-GGA r²SCAN; or the GGA PBEsol. With less exact exchange a trapped carrier tends to spread further. The cell has 144 sites, on r²SCAN's lattice from our DFT code, with the Γ point alone, a cutoff of 400 eV and the PAW files Hf_sv, O, Y_sv and Zr_sv_GW. The starting structure and the spin came from an earlier search over sites, shapes and spins, in r²SCAN and HSE06 in our DFT code. HSE06 relaxed it at that spin, aiming at forces under 0.05 eV/Å. Each method was then made self-consistent at that one structure and spin, from HSE06's orbitals. The contact term includes VASP's perturbative term for the core's polarisation at O, which VASP finds with a GGA's potential in every method. It leaves out the frozen core's polarisation at Hf, Y and Zr. No quadrupole coupling is given for Hf, as the field gradient there depends too much on the PAW file or on spin–orbit coupling. No zero-field splitting is given, since this method can't give one for spins on heavier atoms or on separate anions. The calculation is scalar-relativistic, with no spin–orbit coupling, and so has no g shift and no orbital term. It has no vibrations either. Nuclear spins, moments and abundances are from EasySpin's table, after Stone (IAEA INDC(NDS)-0658 and 0650).", "lab_check": "For nuclei other than transition-metal guests' own, the method passed its check against 73 measured couplings of 45 centres: HSE06's median error in a coupling's size was 7%, with 65 within 30%. DD-PBE0's was 7%, r²SCAN's 10% and PBEsol's 19%. HSE06's median error in 16 measured quadrupole couplings' sizes was 8%, and 58 of 71 centres had the point group of their source's model. Signs weren't checked, and many of the measured values were read from abstracts or from others' tables. Another 8 measured centres have no finished calculation.", "known_error": "In tests in HSE06 on a few centres, the largest coupling of the atom with the most spin changed by up to 7% in a cell twice as large (5 centres, in SiC, AlN, Si₃N₄ and HfO₂), by up to 3% with a higher cutoff and finer grids (9 centres), and by under 1% when relaxed further (10). In the first two of those tests, weaker couplings changed by up to 11% and 6%. All of those were at the Γ point. For five more centres in smaller cells of InGaZnO₄, In₂O₃ and ZnO, three of them at a mean-value point, the higher cutoff and finer grids changed none by over 4%. In narrower gaps the spin reaches further, and the errors are larger: for Se⁺ in Si, in PBEsol, 512 sites on a mesh changed the nearest Si's coupling by about 20%, and a weaker one by over a factor of two. Each PAW file was tested on a few small radicals or free ions, against all-electron X2C in PySCF in the same functional, with the coupling's operator by our own code. Each isotope below has VASP's error in a for the worst test with s-like spin, and for the worst with pure p or d spin, whose a comes from polarisation alone, where there was such a test. Those errors are percentages of the all-electron HSE06 value, and a positive one lies on the side away from zero. With p or d spin, much of r²SCAN's and PBEsol's difference from HSE06 in a is this error in the core's treatment, so b and the atoms' spins compare the functionals more fairly. The field gradients weren't tested in that way. Quadrupole couplings of B, Zn, Ga, Ge and In may be somewhat off. Searching 61 defects again, with three times the random moves, found a lower state at 7 of their 183 stable charges (4%).", "definitions": "Couplings are for H = S·A·I, with the state's whole spin S, and include the sign of the isotope's magnetic moment. The isotropic part a is the contact term. The axial part b is half of the dipolar principal value of largest size, so an axial tensor has a + 2b along its axis and a − b across it. At g = 2, 28.0 MHz splits a line by 1 mT. Vzz is the electric field gradient's principal value of largest size, and η is |Vxx − Vyy|/|Vzz|. In the methods other than HSE06, b and Vzz are from the principal values whose axes lie nearest to HSE06's. An atom's spin is the net spin, in electrons, of all the space that is nearer to it than to any other atom, so a vacancy's is shared among its neighbours. The parts by angular momentum are those within its PAW sphere, which misses much of a diffuse orbital and can take in some of a neighbour's. Places are in Å from the defect's middle. They and the axes are in the Cartesian frame of the primitive cell below. A small v is a vacancy.", "notes": ["The search met a lower state, at this charge or another, in which the host had rearranged further or another defect had formed. That state wasn't taken as a start.", "The atom with the most spin lies 4.6 Å from the defect, so the defect's images in the next cells may have helped to set its place.", "A small a of Zr is rough, and wasn't used in finding the point group. The couplings were calculated with VASP's fine grid doubled. "], "structure_in_HSE06": {"in_words": "One Y lies on a 7-fold site of Hf, with 7 O at 2.15 to 2.40 Å.", "atoms_as_element_x_y_z_spin": ["Y 0.00 0.00 0.00 0.00", "O -0.88 1.81 -0.77 0.01", "O -1.41 -1.05 1.34 0.01", "O 1.16 -1.41 -1.30 0.00", "O 1.29 -1.39 1.33 0.00", "O -1.63 -1.06 -1.28 0.00", "O 0.76 1.16 1.89 0.55", "O 1.98 1.10 -0.81 0.31", "O 2.99 1.67 1.81 0.40", "O 4.28 1.63 -0.68 0.64"]}, "spin_on_all_atoms_by_element": {"HSE06": {"Hf": -0.04, "O": 2.08, "Y": 0.0, "Zr": -0.04}, "DD-PBE0": {"Hf": -0.04, "O": 2.07, "Y": 0.0, "Zr": -0.04}, "r²SCAN": {"Hf": -0.04, "O": 2.08, "Y": 0.0, "Zr": -0.05}, "PBEsol": {"Hf": -0.03, "O": 2.06, "Y": 0.0, "Zr": -0.04}}, "isotopes": {"⁸⁹Y": {"I": "1/2", "γ/2π_MHz/T": -2.095, "natural_abundance_percent": 100.0, "tests_on_radicals": {"with pure d spin": "none", "with s-like spin": {"all_electron_a_in_HSE06_MHz": -782, "VASP's_error_percent": {"HSE06": 3, "r²SCAN": 4, "PBEsol": 3}}, "VASP's_error_in_b_in_HSE06_percent": 8}}, "¹⁷O": {"I": "5/2", "γ/2π_MHz/T": -5.774, "Q_barn": -0.0256, "natural_abundance_percent": 0.038, "tests_on_radicals": {"with s-like spin": {"all_electron_a_in_HSE06_MHz": -275, "VASP's_error_percent": {"HSE06": 3, "r²SCAN": 15, "PBEsol": 6}}, "with pure p spin": {"all_electron_a_in_HSE06_MHz": -58.8, "VASP's_error_percent": {"HSE06": 5, "r²SCAN": 69, "PBEsol": 19}}, "VASP's_error_in_b_in_HSE06_percent": 2}}, "¹⁷⁷Hf": {"I": "7/2", "γ/2π_MHz/T": 1.728, "Q_barn": 3.37, "natural_abundance_percent": 18.6, "tests_on_radicals": {"with pure d spin": "none", "with s-like spin": {"all_electron_a_in_HSE06_MHz": 511, "VASP's_error_percent": {"HSE06": 10, "r²SCAN": 10, "PBEsol": 12}}, "VASP's_error_in_b_in_HSE06_percent": -7}}, "⁹¹Zr": {"I": "5/2", "γ/2π_MHz/T": -3.975, "Q_barn": -0.176, "natural_abundance_percent": 11.22, "tests_on_radicals": {"with pure d spin": {"all_electron_a_in_HSE06_MHz": 241, "VASP's_error_percent": {"HSE06": 16, "r²SCAN": 58}}, "with s-like spin": {"all_electron_a_in_HSE06_MHz": -255, "VASP's_error_percent": {"HSE06": -12, "r²SCAN": -9, "PBEsol": -10}}, "VASP's_error_in_b_in_HSE06_percent": 0}}}, "about_the_shells": "No symmetry was imposed on the runs. The approximate point group has those of the crystal's operations that keep the nearby atoms within 0.07 Å (0.2 Å in a flexible network, if its bonds match), and the main spins and their couplings within 15%, in HSE06 or on a mesh if one was run. Spins and tensors are averaged over it, since the supercell and its k-point often have less symmetry than the defect. Where they split like nuclei by more than that, the group found is too low. A shell is the nuclei of one element that lie about as far from the defect's middle and whose principal values match within about 5% of the largest, by symmetry or by chance. Its values are their mean, and its place, neighbours and axis are those of one of them. Only the defect's own atoms, those with the most spin and the most strongly coupled are given, and none that lies nearly as close to the defect's image in the next cell. The values are for one frozen structure, whose spin can be gathered on fewer atoms than ESR finds. A real centre that hops or tunnels between like distortions shows their average, and one on another of the host's sites may differ.", "approximate_point_group": "C1", "shells": [{"nucleus": "⁸⁹Y", "count": 1, "role": "the defect's own", "place_Å": "0.00 0.00 0.00", "from_the_nearest_atom_with_the_most_spin_Å": 4.63, "neighbours": "7 O at 2.15 to 2.40 Å", "spin_on_each_atom": {"HSE06": 0.003, "DD-PBE0": 0.003, "r²SCAN": 0.002, "PBEsol": 0.003}, "spin_in_its_sphere_in_HSE06": {"p": 0.006, "f": 0.002}, "isotropic_a_MHz": {"HSE06": -1.25, "DD-PBE0": -1.27, "r²SCAN": -1.09, "PBEsol": -0.64}, "axial_b_MHz": {"HSE06": -0.51, "DD-PBE0": -0.53, "r²SCAN": -0.57, "PBEsol": -0.55}, "principal_values_in_HSE06_MHz": [-2.27, -1.23, -0.24]}, {"nucleus": "¹⁷O", "count": 1, "role": "the one with the most spin in HSE06", "place_Å": "4.28 1.63 -0.68", "neighbours": "2 Hf at 2.14 to 2.20 Å, 1 Zr at 2.32 Å and 1 O at 2.36 Å", "spin_on_each_atom": {"HSE06": 0.643, "DD-PBE0": 0.62, "r²SCAN": 0.569, "PBEsol": 0.481}, "spin_in_its_sphere_in_HSE06": {"s": 0.011, "p": 0.54}, "isotropic_a_MHz": {"HSE06": -27.3, "DD-PBE0": -24.5, "r²SCAN": -40.6, "PBEsol": -14.3}, "core's_part_of_a_in_HSE06_MHz": 43.4, "axial_b_MHz": {"HSE06": -49.6, "DD-PBE0": -47.8, "r²SCAN": -43.7, "PBEsol": -35.0}, "principal_values_in_HSE06_MHz": [-127, 23.6, 21.0], "axis_of_b_in_HSE06": "0.83 0.48 0.27", "quadrupole_coupling_eQVzz/h_MHz": {"HSE06": -10.1, "DD-PBE0": -9.57, "r²SCAN": -8.37, "PBEsol": -6.21}, "η_in_HSE06": 0.03}, {"nucleus": "¹⁷O", "count": 1, "place_Å": "0.76 1.16 1.89", "from_the_nearest_atom_with_the_most_spin_Å": 4.38, "neighbours": "2 Zr at 2.11 to 2.16 Å, 1 O at 2.29 Å and 1 Y at 2.35 Å", "spin_on_each_atom": {"HSE06": 0.548, "DD-PBE0": 0.531, "r²SCAN": 0.49, "PBEsol": 0.423}, "spin_in_its_sphere_in_HSE06": {"s": 0.011, "p": 0.461}, "isotropic_a_MHz": {"HSE06": -28.1, "DD-PBE0": -25.4, "r²SCAN": -38.5, "PBEsol": -15.8}, "core's_part_of_a_in_HSE06_MHz": 37.0, "axial_b_MHz": {"HSE06": -43.1, "DD-PBE0": -41.7, "r²SCAN": -38.5, "PBEsol": -32.1}, "principal_values_in_HSE06_MHz": [-114, 15.4, 14.6], "axis_of_b_in_HSE06": "0.87 0.48 -0.14", "quadrupole_coupling_eQVzz/h_MHz": {"HSE06": -9.09, "DD-PBE0": -8.75, "r²SCAN": -7.83, "PBEsol": -6.35}, "η_in_HSE06": 0.11}, {"nucleus": "¹⁷O", "count": 1, "place_Å": "2.99 1.67 1.81", "from_the_nearest_atom_with_the_most_spin_Å": 2.8, "neighbours": "2 Zr at 2.06 to 2.36 Å, 1 Hf at 2.17 Å and 1 O at 2.29 Å", "spin_on_each_atom": {"HSE06": 0.403, "DD-PBE0": 0.406, "r²SCAN": 0.399, "PBEsol": 0.375}, "spin_in_its_sphere_in_HSE06": {"s": 0.009, "p": 0.347}, "isotropic_a_MHz": {"HSE06": -24.2, "DD-PBE0": -22.1, "r²SCAN": -32.2, "PBEsol": -13.8}, "core's_part_of_a_in_HSE06_MHz": 28.0, "axial_b_MHz": {"HSE06": -32.5, "DD-PBE0": -32.6, "r²SCAN": -31.8, "PBEsol": -28.4}, "principal_values_in_HSE06_MHz": [-89.2, 8.7, 7.78], "axis_of_b_in_HSE06": "0.99 -0.09 -0.13", "quadrupole_coupling_eQVzz/h_MHz": {"HSE06": -6.83, "DD-PBE0": -6.83, "r²SCAN": -6.45, "PBEsol": -5.69}, "η_in_HSE06": 0.32}, {"nucleus": "¹⁷O", "count": 1, "place_Å": "1.98 1.10 -0.81", "from_the_nearest_atom_with_the_most_spin_Å": 2.36, "neighbours": "1 Hf at 2.01 Å, 1 Zr at 2.13 Å and 1 Y at 2.40 Å", "spin_on_each_atom": {"HSE06": 0.308, "DD-PBE0": 0.318, "r²SCAN": 0.32, "PBEsol": 0.312}, "spin_in_its_sphere_in_HSE06": {"s": 0.007, "p": 0.268}, "isotropic_a_MHz": {"HSE06": -18.5, "DD-PBE0": -17.0, "r²SCAN": -25.1, "PBEsol": -11.1}, "core's_part_of_a_in_HSE06_MHz": 21.7, "axial_b_MHz": {"HSE06": -24.9, "DD-PBE0": -25.5, "r²SCAN": -25.3, "PBEsol": -23.2}, "principal_values_in_HSE06_MHz": [-68.3, 7.03, 5.8], "axis_of_b_in_HSE06": "1.00 -0.04 0.08", "quadrupole_coupling_eQVzz/h_MHz": {"HSE06": -4.97, "DD-PBE0": -5.11, "r²SCAN": -4.92, "PBEsol": -4.54}, "η_in_HSE06": 0.51}, {"nucleus": "¹⁷⁷Hf", "count": 1, "place_Å": "2.58 2.83 0.02", "from_the_nearest_atom_with_the_most_spin_Å": 2.2, "neighbours": "7 O at 2.01 to 2.20 Å", "spin_on_each_atom": {"HSE06": -0.024, "DD-PBE0": -0.022, "r²SCAN": -0.021, "PBEsol": -0.015}, "spin_in_its_sphere_in_HSE06": {"s": -0.001, "p": -0.001, "d": -0.023}, "isotropic_a_MHz": {"HSE06": -14.5, "DD-PBE0": -13.9, "r²SCAN": -13.8, "PBEsol": -11.2}, "axial_b_MHz": {"HSE06": -0.39, "DD-PBE0": -0.37, "r²SCAN": -0.34, "PBEsol": -0.24}, "principal_values_in_HSE06_MHz": [-15.3, -14.4, -13.8], "axis_of_b_in_HSE06": "0.79 -0.56 -0.25"}, {"nucleus": "¹⁷O", "count": 1, "place_Å": "6.93 1.03 -0.71", "from_the_nearest_atom_with_the_most_spin_Å": 2.72, "neighbours": "2 Hf at 2.06 to 2.12 Å and 1 Zr at 2.19 Å", "spin_on_each_atom": {"HSE06": 0.036, "DD-PBE0": 0.039, "r²SCAN": 0.054, "PBEsol": 0.067}, "spin_in_its_sphere_in_HSE06": {"s": 0.001, "p": 0.033}, "isotropic_a_MHz": {"HSE06": -2.77, "DD-PBE0": -2.63, "r²SCAN": -4.23, "PBEsol": -2.15}, "core's_part_of_a_in_HSE06_MHz": 2.71, "axial_b_MHz": {"HSE06": -3.27, "DD-PBE0": -3.49, "r²SCAN": -4.52, "PBEsol": -5.19}, "principal_values_in_HSE06_MHz": [-9.3, 0.57, 0.42], "axis_of_b_in_HSE06": "0.89 -0.45 0.11", "quadrupole_coupling_eQVzz/h_MHz": {"HSE06": 1.09, "DD-PBE0": 1.02, "r²SCAN": 0.85, "PBEsol": 0.8}, "η_in_HSE06": 0.68}, {"nucleus": "⁹¹Zr", "count": 1, "place_Å": "2.34 -0.11 2.63", "from_the_nearest_atom_with_the_most_spin_Å": 4.21, "neighbours": "7 O at 2.06 to 2.24 Å", "spin_on_each_atom": {"HSE06": -0.022, "DD-PBE0": -0.021, "r²SCAN": -0.019, "PBEsol": -0.014}, "spin_in_its_sphere_in_HSE06": {"s": -0.003, "p": -0.001, "d": -0.017}, "isotropic_a_MHz": {"HSE06": 6.72, "DD-PBE0": 5.88, "r²SCAN": 5.82, "PBEsol": 5.02}, "axial_b_MHz": {"HSE06": -0.3, "DD-PBE0": -0.27, "r²SCAN": -0.24, "PBEsol": -0.16}, "principal_values_in_HSE06_MHz": [7.26, 6.78, 6.12], "quadrupole_coupling_eQVzz/h_MHz": {"HSE06": 30.9, "DD-PBE0": 31.0, "r²SCAN": 31.6, "PBEsol": 31.9}, "η_in_HSE06": 0.2}], "agreement_between_methods": {"about": "Each is against HSE06. The overlap is 1 − Σ|s − s′|/Σ(|s| + |s′|) over all atoms, and is 1 where their spins are the same. The counts and the mean are over the shells above that have a principal value of 5 MHz or more in HSE06, and the mean is of the changes' sizes, in the principal value whose axis lies nearest to that of HSE06's largest. DD-PBE0 has nearly HSE06's share of exact exchange in this host, so their agreement is little test.", "DD-PBE0": {"overlap_of_the_atoms'_spins": 0.98, "shells_with_the_same_sign_of_a": "7 of 7", "same_strongest_shell": true, "mean_change_in_the_largest_principal_value_percent": 5}, "r²SCAN": {"overlap_of_the_atoms'_spins": 0.93, "shells_with_the_same_sign_of_a": "7 of 7", "same_strongest_shell": true, "mean_change_in_the_largest_principal_value_percent": 12}, "PBEsol": {"overlap_of_the_atoms'_spins": 0.85, "shells_with_the_same_sign_of_a": "7 of 7", "same_strongest_shell": true, "mean_change_in_the_largest_principal_value_percent": 27}}, "host_crystal": {"space_group": "Pc", "primitive_cell_Å": ["0.0000 5.0511 0.0000", "-0.0077 0.0000 5.0781", "5.2654 0.0000 -0.0080"], "supercell_matrix": [[-2, 1, -1], [1, -2, -1], [-1, -2, 1]], "nearest_image_Å": 12.5}, "run_times": ["a rough start in PBEsol or PBEsol+U, an HSE06 relaxation, and the couplings in HSE06 and then in the three other methods, in VASP (144 atoms): 11,925 s on 16 vCPUs (AMD EPYC)."]}